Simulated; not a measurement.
{"formula": "Sc2NiB6", "space_group": "Pbam", "property": "electric field gradients and quadrupole couplings", "method": {"name": "r²SCAN", "program": "our DFT code", "known_error": "In our tests on 74 crystals, 83 quadrupole couplings of various elements lay typically 10% from the measured ones, and within 25% four times in five, though small ones can be far off."}, "notes": ["The gradients are for atoms at rest. Vzz is the tensor's principal value of largest size. A coupling is the size of eQVzz/h, for the isotope's tabulated quadrupole moment Q (Stone, IAEA, INDC(NDS)-0833, 2021). A site's number counts its element's sites in the structure's order.", "The gradient at Ni is less sure than the known error says. In our repeats of gradients over 0.3 × 10²¹ V/m² that passed our other checks, our DFT code's and VASP's sizes differed by over a quarter at 17 of 48 sites of Ni and 12 of 44 of Ir, against 4% of all others."], "caution": "Some of these results are doubtful; see the notes after them.", "values": {"sites": {"Sc1": {"Vzz_1e21_V_per_m2": -0.57, "asymmetry": 0.08, "isotope": "45Sc", "quadrupole_coupling_size_MHz": 3.04, "highest_NQR_line_MHz": 0.652}, "Sc2": {"Vzz_1e21_V_per_m2": -0.8, "asymmetry": 0.48, "isotope": "45Sc", "quadrupole_coupling_size_MHz": 4.28, "highest_NQR_line_MHz": 0.896}, "Ni": {"Vzz_1e21_V_per_m2": -2.62, "asymmetry": 0.53, "isotope": "61Ni", "quadrupole_coupling_size_MHz": 10.3, "highest_NQR_line_MHz": 5.37}, "B1": {"Vzz_1e21_V_per_m2": 0.92, "asymmetry": 0.52, "Vzz_axis": "along c", "isotope": "11B", "quadrupole_coupling_size_MHz": 0.901, "highest_NQR_line_MHz": 0.47}, "B2": {"Vzz_1e21_V_per_m2": 1.33, "asymmetry": 0.16, "Vzz_axis": "along c", "isotope": "11B", "quadrupole_coupling_size_MHz": 1.31, "highest_NQR_line_MHz": 0.656}, "B3": {"Vzz_1e21_V_per_m2": -0.5, "asymmetry": 0.16, "Vzz_axis": "at 22° to its shortest bond (to B)", "isotope": "11B", "quadrupole_coupling_size_MHz": 0.487, "highest_NQR_line_MHz": 0.245}, "B4": {"Vzz_1e21_V_per_m2": 1.36, "asymmetry": 0.77, "Vzz_axis": "along c", "isotope": "11B", "quadrupole_coupling_size_MHz": 1.33, "highest_NQR_line_MHz": 0.728}, "B5": {"Vzz_1e21_V_per_m2": 1.11, "asymmetry": 0.94, "Vzz_axis": "along c", "isotope": "11B", "quadrupole_coupling_size_MHz": 1.09, "highest_NQR_line_MHz": 0.62}, "B6": {"Vzz_1e21_V_per_m2": 1.0, "asymmetry": 0.8, "Vzz_axis": "along c", "isotope": "11B", "quadrupole_coupling_size_MHz": 0.981, "highest_NQR_line_MHz": 0.54}}}, "structure": {"cell": {"a": 8.831, "b": 11.125, "c": 3.353}, "sites": [["Sc", "4g", 0.0555, 0.1291, 0], ["Sc", "4g", 0.1765, 0.4152, 0], ["Ni", "4g", 0.1431, 0.6816, 0], ["B", "4h", 0.0162, 0.2886, 0.5], ["B", "4h", 0.0536, 0.5646, 0.5], ["B", "4h", 0.1024, 0.9729, 0.5], ["B", "4h", 0.135, 0.8189, 0.5], ["B", "4h", 0.203, 0.239, 0.5], ["B", "4h", 0.2499, 0.0804, 0.5]], "relaxed_in": "r²SCAN", "starting_structure": "a calculated one from the Open Quantum Materials Database"}, "ground_state": {"method": "r²SCAN", "program": "our DFT code", "energy_above_hull_meV_per_atom": 0, "magnetic_order": "none"}, "notes_on_the_results": {"notes": ["By Löwdin's projections, B2's p orbital along the axis of Vzz holds 0.84 electrons, and the two across it 0.91 each on average; B4's p orbital along the axis of Vzz holds 0.84 electrons, and the two across it 0.91 each on average; B5's p orbital along the axis of Vzz holds 0.87 electrons, and the two across it 0.90 each on average. These counts move charge from anions to cations, so they compare only between sites with like neighbours, and to about 0.03 electron. In our tests an imbalance of under 0.2 electron followed the gradient poorly.", "At Sc1, Sc2 and Ni, a coarser mesh of k-points may change the gradient by up to a quarter, or by 0.04 × 10²¹ V/m² where it is small.", "Where the asymmetry is near 1, Vzz's sign and axis say little."]}, "run_times": {"this_property": ["Our DFT code, r²SCAN single point with electric field gradients, 2 runs (36 atoms): 14 s (320 k-points) and 14 s (162 k-points) on 16 vCPUs (AMD EPYC).", "Our DFT code, r²SCAN single point (36 atoms, 264 k-points): 37 s on 16 vCPUs (AMD EPYC).", "Together these used 17 vCPU-minutes."]}}